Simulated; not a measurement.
{"formula": "YSc2Zn2", "space_group": "P4/mbm", "property": "relaxed structure and formation energy", "method": {"name": "r²SCAN", "program": "dft", "known_error": "On alloys and other crystals with few anions or none in our tests, it missed measured formation enthalpies by 0.05 eV per atom and volumes by 1.5% on average. Its competing phases and elements may have used any of our builds. Put on one zero, their energies agreed within 0.13 meV per atom in nine of ten, but about one magnetic run in fifty ended in another state."}, "notes": ["A learned potential took the relaxation's first steps, and DFT finished it. No distortion of lower symmetry was looked for, except any that an order of spins or orbitals brings, so the crystal may be unstable against one.", "The hull is built from a list of measured and predicted phases of these elements, in the same method. Most of those were relaxed by a learned potential and then loosely by DFT, which in a few left the potential's cell as it was.", "In our tests the cohesive energies of 22 transition metals missed by 0.4 eV per atom on average, and a compound carries its elements' errors in proportion.", "The states at the Fermi level are averaged over about 0.1 eV.", "The formation energy is relative to hcp Y (ferromagnetic in r²SCAN, unlike the real metal; the moments lower that metal by about 40 meV per Y atom), hcp Sc (ferromagnetic in r²SCAN, unlike the real metal; the moments lower that metal by about 40 meV per Sc atom) and hcp Zn.", "Our list of phases has no other structure of this formula, so none was compared."], "values": {"formation_energy_eV_per_atom": -0.243, "energy_above_hull_meV_per_atom": 91, "cohesive_energy_eV_per_atom": 3.27, "band_gap_eV": 0.0, "states_at_fermi_level_per_eV_per_atom": 0.65, "unenhanced_sommerfeld_coefficient_mJ_per_K2_per_mol_of_atoms": 1.54, "density_g_per_cm3": 4.73, "volume_Å3_per_atom": 21.74, "magnetic_order": "none", "dimensions_of_bonding": 3, "is_polar": false, "nearest_neighbours_Å": {"Zn–Zn": 2.79, "Sc–Zn": 2.87, "Y–Zn": 3.1}, "neighbours": {"Y": "4 Zn at 3.10 Å, 8 Sc at 3.41 Å and 2 Y at 3.52 Å", "Sc": "6 Zn (2 at 2.87 and 4 at 2.94 Å), 4 Y at 3.41 Å and 2 Sc at 3.52 Å", "Zn": "1 Zn at 2.79 Å, 6 Sc (2 at 2.87 and 4 at 2.94 Å) and 2 Y at 3.10 Å"}, "lowest_mixture_of_other_formulas": [{"formula": "ScZn", "space_group": "Pm-3m", "share_of_atoms": 0.4, "formation_energy_eV_per_atom": -0.407, "structure_is_from": "the Materials Project"}, {"formula": "Sc2Zn", "space_group": "Pnma", "share_of_atoms": 0.3, "formation_energy_eV_per_atom": -0.295, "structure_is_from": "OQMD"}, {"formula": "Y2Zn", "space_group": "Pnma", "share_of_atoms": 0.3, "formation_energy_eV_per_atom": -0.273, "structure_is_from": "OQMD"}], "energy_above_that_mixture_meV_per_atom": 91}, "structure": {"cell": {"a": 7.858, "c": 3.52}, "sites": [["Y", "2a", 0, 0, 0], ["Sc", "4h", 0.1703, 0.6703, 0.5], ["Zn", "4g", 0.3747, 0.8747, 0]], "relaxed_in": "r²SCAN", "before_relaxation": {"source": "a calculated one from the Alexandria database", "space_group": "P4/mbm", "cell": {"a": 7.936, "c": 3.48}, "sites": [["Y", "2a", 0, 0, 0], ["Sc", "4h", 0.1686, 0.6686, 0.5], ["Zn", "4g", 0.3727, 0.8727, 0]]}}, "notes_on_the_results": {"notes": ["No lower state came from starting with parallel or opposed spins."]}, "run_times": {"relaxation_and_ground_state": ["The learned potential PET-MAD, first guess at the structure, which DFT may not use (10 atoms): 10 s on 4 vCPUs (AMD EPYC).", "r²SCAN single point, 9 runs (10 atoms): from 15 s (160 k-points, light settings) to 1.8 min (160 k-points, spin-polarised, light settings) on 4 vCPUs (Intel Xeon), summing to 5.1 min.", "r²SCAN single point, 3 runs (20 atoms, 96 k-points, spin-polarised, light settings): 8 to 26 s each on 16 vCPUs, summing to 54 s.", "r²SCAN relaxation (10 atoms, 192 k-points, 4 steps): 13 s on 16 vCPUs (Intel Xeon).", "r²SCAN single point with band energies (10 atoms, 275 k-points, bands at 128 k-points): 10 s on 16 vCPUs (Intel Xeon).", "Together these used 42 vCPU-minutes."]}}